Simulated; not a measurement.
{"formula": "TaRhGa", "space_group": "P-6m2", "property": "Bader charges", "method": {"name": "r²SCAN, with Bader's analysis of the density", "program": "our DFT code", "known_error": "In our tests on over 100 crystals, our DFT code's and VASP's mean charges of an element differed by 0.01 e in the median, and by about 0.3 e at most, in perchlorates, where our DFT code's match a calculation with all the electrons."}, "notes": ["A Bader charge is not an oxidation state: in a salt it's usually smaller, and in an alloy it also counts how the atoms share the space.", "Our own script averages the atoms' charges, and gives any maximum of the density on a bond between two like atoms of a non-metal or metalloid to those atoms.", "Electrons between the atoms, as in an electride, count as an atom's unless the density has a maximum there.", "The values leave out spin–orbit coupling."], "caution": "The crystal's structure or ground state is in some doubt; see the notes after the results.", "structure": {"cell": {"a": 4.315, "c": 2.823}, "sites": [["Ta", "1a", 0, 0, 0], ["Rh", "1d", "1/3", "2/3", 0.5], ["Ga", "1f", "2/3", "1/3", 0.5]], "relaxed_in": "r²SCAN", "starting_structure": "a calculated one from the Alexandria database"}, "values": {"mean_charges_e": {"Ta": 1.16, "Rh": -1.07, "Ga": -0.09}, "mean_basin_volumes_Å3": {"Ta": 14.2, "Rh": 17.6, "Ga": 13.7}}, "ground_state": {"method": "r²SCAN", "program": "our DFT code", "energy_above_hull_meV_per_atom": 60, "magnetic_order": "none"}, "notes_on_the_results": {"notes": ["The remaining notes are on the crystal's structure and ground state.", "Another structure of this formula, one from OQMD in space group P-62m, lies 32 meV per atom below the crystal."]}, "run_times": {"this_property": ["Our DFT code, r²SCAN single point with Bader charges (3 atoms, 5,888 k-points): 30 s on 4 vCPUs (Intel Xeon)."]}}